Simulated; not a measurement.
{"material": "amorphous Si₇₀B₁₅La₁₅ oxide", "nominal_atomic_percent": {"B": 5.26, "La": 5.26, "O": 64.91, "Si": 24.56}, "how_its_cells_were_made": "The learned potential PET-MAD-S 1.6 cooled 6 melts of about 98 atoms (starting temperature 4100 to 4400 K) at 110 to 120 K/ps, with its pressure corrected to DFT's, to 45% of their starting temperature, and then to 300 K in a few ps. VASP, in r²SCAN+rVV10 without spin, then relaxed each glass's atoms and volume at 0 K. Springs kept the hot anions from pairing. So fast a quench leaves more disorder than a real glass has, and the composition may really crystallise or unmix.", "cell": "Number 3 of 6. One cell's values scatter about the glass's.", "atoms_in_the_cell": {"B": 5, "La": 5, "O": 63, "Si": 24}, "structure": {"method": "A learned potential's quench, last relaxed in r²SCAN+rVV10 by our DFT code.", "cubic_cell_side_angstrom": 11.077, "positions_angstrom": {"B": [[5.98, 9.77, 0.95], [10.22, 3.01, 7.66], [9.91, 0.52, 8.76], [3.77, 10.87, 6.66], [9.7, 8.35, 4.87]], "La": [[9.97, 0.75, 5.9], [7.99, 3.79, 5.04], [7.17, 7.36, 6.56], [8.22, 7.86, 10.44], [10.55, 6.08, 3.24]], "O": [[0.58, 0.03, 1.35], [10.25, 0.25, 10.11], [0.3, 8.01, 7.12], [2.91, 1.42, 3.56], [3.45, 6.1, 4.16], [3.51, 8.04, 8.35], [10.44, 10.4, 7.91], [1.92, 6.08, 7.87], [4.07, 5.72, 9.39], [0.75, 5.8, 5.57], [0.71, 0.46, 4.71], [6.98, 6.12, 1.04], [4.2, 3.16, 8.77], [1.07, 8.36, 1.42], [8.96, 8.12, 8.19], [7.74, 5.14, 7.14], [1.99, 7.16, 10.28], [5.59, 8.81, 1.89], [6.85, 7.84, 3.88], [7.3, 1.38, 10.7], [2.8, 4.02, 10.87], [7.81, 3.57, 0.94], [8.42, 10.4, 3.19], [6.24, 8.23, 8.48], [4.67, 9.91, 7.06], [10.39, 7.1, 10.99], [2.45, 7.75, 5.81], [2.72, 10.06, 0.44], [4.23, 3.67, 3.61], [9.39, 1.39, 1.24], [8.45, 7.74, 2.06], [10.56, 1.66, 8.14], [8.37, 5.49, 3.27], [3.76, 5.45, 1.7], [7.82, 1.36, 4.73], [7.05, 9.58, 0.2], [9.48, 9.31, 5.86], [2.2, 10.04, 3.1], [1.15, 5.75, 1.2], [9.16, 2.84, 6.6], [9.73, 3.96, 8.65], [5.81, 0.99, 8.58], [6.03, 10.51, 3.92], [0.34, 3.49, 6.97], [10.23, 8.71, 3.61], [5.16, 10.9, 0.89], [3.52, 0.91, 7.43], [3.14, 10.72, 5.48], [4.34, 8.55, 4.23], [7.26, 3.02, 8.67], [7.73, 5.26, 9.85], [1.95, 3.59, 2.31], [9.61, 9.74, 1.01], [4.59, 9.81, 9.75], [1.92, 3.5, 4.92], [7.01, 1.42, 2.28], [10.41, 4.06, 4.47], [8.45, 0.55, 8.47], [3.64, 1.09, 10.14], [9.42, 7.09, 5.12], [5.94, 5.62, 3.25], [5.03, 6.85, 6.14], [5.51, 4.15, 10.89]], "Si": [[10.23, 0.15, 0.6], [6.97, 4.74, 0.16], [1.64, 9.89, 1.6], [10.08, 8.92, 7.42], [4.82, 8.98, 8.4], [7.27, 0.43, 3.54], [0.84, 7.15, 0.32], [7.87, 1.94, 1.0], [9.12, 9.17, 2.44], [1.35, 6.91, 6.61], [2.74, 3.0, 3.63], [4.16, 4.23, 9.98], [3.87, 7.32, 5.16], [0.57, 4.13, 5.55], [4.29, 1.54, 8.72], [2.41, 4.69, 1.21], [2.88, 6.74, 9.0], [2.19, 0.12, 4.25], [7.26, 6.56, 2.7], [4.0, 10.77, 10.87], [5.68, 8.97, 3.49], [7.26, 1.46, 9.09], [8.18, 4.35, 8.5], [4.4, 5.24, 3.18]]}}, "density": {"method": "The volume that VASP's r²SCAN+rVV10 gave after the learned potential's quench.", "known_error": "It was 4% from the measured density (root mean square) in 45 oxide glasses and dense films.", "g_per_cm3": 2.97}, "thermal_conductivity": {"method": "Calculated by the harmonic theory of Allen and Feldman, in r²SCAN+rVV10 without spin, by our plane-wave PAW DFT code. That relaxed the cell's atoms again at its volume, to 0.003 eV/Å, and found its force constants by perturbation theory, at 500 eV and Γ. They were interpolated to 4×4×4 wavevectors, with the long-ranged forces of the Born charges. A mode's diffusivity sums its couplings to the others by the heat flux, and we gave that sum's delta function a Gaussian's standard deviation of 1.5 meV, which is four spacings of the lower half of the modes. The modes have Bose–Einstein statistics, and the structure is frozen at every temperature. Anharmonicity, the long free paths of sound waves, any electrons' heat and a film's interfaces are left out.", "known_error": "It usually reads low, and it failed its check on films. For about 55 bulk oxide glasses at room temperature, it gave a median 0.8 of the measured value, and 0.65 to 1.1 for eight in ten. About a quarter of those were measured as diffusivities, which we multiplied by our own heat capacities. For 19 oxide and nitride films the median was 0.8 too, but that range was 0.5 to 1.6, and it predicted the changes between one laboratory's films no better than assuming none. In–Zn and In–Ga–Zn oxides read 0.45 to 0.75, and no oxide of Hf or Zr could be checked. Other temperatures are nearly unchecked, and the cold values can be much lower still, as Si₃N₄'s was at 100 K.", "cautions": ["Some of these results are doubtful; see the notes after them."], "at_300_k_w_per_m_k": 0.754, "along_x_y_and_z_at_300_k_w_per_m_k": [0.698, 0.799, 0.765], "by_temperature_w_per_m_k": {"100 K": 0.381, "150 K": 0.522, "200 K": 0.623, "250 K": 0.697, "300 K": 0.754, "400 K": 0.833, "500 K": 0.883, "600 K": 0.917}, "notes_on_the_results": {"cautions": ["In this cell, some interpolated modes away from Γ are imaginary, and are left out."]}}, "dielectric_response": {"method": "Perturbation theory in r²SCAN+rVV10 by our DFT code, on a shifted 2×2×2 mesh, with the ions' part from the harmonic modes at Γ. One soft mode can dominate that part in a cell.", "known_error": "These weren't themselves checked against measurements. In 356 oxide cells both constants were a median 2% above those of a method in VASP, whose static constant erred by about 25% against measured oxides. That one was 1.6 to 1.8 times too high for five of nine films with much La or Zr, and only 0.4 to 0.6 of the four highest measured constants, those of Nb₂O₅, SrTa₂O₆, LaLuO₃ and a bismuth borate.", "electronic_dielectric_constant": 2.49, "static_dielectric_constant": 6.01, "mean_born_charges_e": {"B": 2.31, "La": 3.76, "O": -1.73, "Si": 3.29}}, "run_times": ["r²SCAN+rVV10 relaxation, perturbation theory with a field and Allen–Feldman sums in our DFT code (97 atoms): 566 s on 16 vCPUs (AMD EPYC)."]}